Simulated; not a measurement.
{"formula": "CrNbO4", "space_group": "C2/m", "property": "orbital make-up of the electronic states", "method": {"name": "r²SCAN+U (U = 1 eV on Cr), with Löwdin's projections of the states", "program": "our DFT code", "known_error": "In our tests on eleven compounds of Cr to Ni, VASP's U, which acts on other orbitals than our DFT code's, gave the d states 1 to 9 points more of the valence edge, in one made the lowest empty state another band's, and moved the d states' centre up by up to 0.4 eV and the anion's p down by up to 0.6 in the five where those were compared, while another choice of orbitals often changes a share by 10 to 60% of itself."}, "notes": ["Our DFT code projects the states on free atoms' orbitals, made orthogonal by Löwdin's method, and our own script averages over energy, so counts and shares are approximate.", "A shell's centre is the mean energy of the middle 80% of its filled states, over all its element's atoms, and its marks are the means around their 10% and 90% points. Its count includes its share of the bonds, so a formally empty shell has one too.", "What a shell has below the lowest energy that is counted, as in the 2s bands of N, O and F, is left out, so its count can be short.", "Energies are from the valence-band top, and states are counted down to −12 eV. A shell may have gaps between its marks, so its centre is a mean and needn't be a level. Weight in a distant band can pull a mark far out, and the centre too.", "The U lowers the filled states of the shell that it acts on and raises the empty ones, so these figures depend on its size.", "The shares of the highest filled and the lowest empty state are means over any states that are degenerate with them. Those within 0.3 eV can differ, since a flatter band nearby can outweigh that state.", "The rest of the states lies in shells that aren't named, such as most elements' outer s, or in no orbital, as between the atoms. Most metals' empty p shells aren't projected on, so their neighbours' counts and shares take in part of that weight.", "The remaining notes are on the crystal's structure and ground state.", "In our tests on oxides, the gap in r²SCAN with a U missed measured ones by 0.5 eV on average, and was about as often too wide as too narrow.", "r²SCAN+U can choose the wrong magnetic order, or give one to a crystal that really has none."], "caution": "The crystal's structure or ground state is in some doubt; see the notes after the results.", "values": {"filled_shells": {"Cr 3d": {"electrons_per_atom": 4.0, "centre_eV": -2.22, "lower_mark_eV": -5.2, "upper_mark_eV": -0.2}, "Nb 4d": {"electrons_per_atom": 2.6, "centre_eV": -4.17, "lower_mark_eV": -5.7, "upper_mark_eV": -1.8}, "O 2p": {"electrons_per_atom": 4.9, "centre_eV": -3.26, "lower_mark_eV": -5.4, "upper_mark_eV": -1.2}}, "shares_within_0.3_eV_of_the_valence_band_top_percent": {"Cr 3d": 56, "O 2p": 37, "Nb 4d": 4, "the rest": 3}, "shares_within_0.3_eV_of_the_conduction_band_bottom_percent": {"Cr 3d": 46, "Nb 4d": 34, "O 2p": 12, "the rest": 8}, "shares_of_the_highest_filled_state_percent": {"Cr 3d": 54, "O 2p": 41, "Nb 4d": 2, "the rest": 3}, "shares_of_the_lowest_empty_state_percent": {"Cr 3d": 49, "Nb 4d": 32, "O 2p": 9, "the rest": 10}}, "structure": {"cell": {"a": 9.571, "b": 8.759, "c": 7.747, "beta": 113.84}, "sites": [["Cr", "4g", 0, 0.1824, 0], ["Cr", "4i", 0.1821, 0, 0.3417], ["Nb", "4h", 0, 0.2226, 0.5], ["Nb", "4i", 0.2233, 0, 0.8585], ["O", "4i", 0.1473, 0, 0.0693], ["O", "4i", 0.1536, 0, 0.58], ["O", "8j", 0.0025, 0.15, 0.2547], ["O", "8j", 0.1536, 0.3371, 0.0747], ["O", "8j", 0.1627, 0.3462, 0.5843]], "relaxed_in": "r²SCAN+U (U = 1 eV on Cr)", "starting_structure": "a calculated one from the Alexandria database"}, "ground_state": {"method": "r²SCAN+U", "program": "our DFT code", "energy_above_hull_meV_per_atom": 39, "magnetic_order": "antiferromagnetic"}, "notes_on_the_results": {"notes": ["The remaining notes are on the crystal's structure and ground state.", "The crystal lies 39 meV per atom above another structure of this formula, one from Alexandria in space group C2/m too but with its atoms arranged differently."]}, "run_times": {"this_property": ["Our DFT code, r²SCAN+U single point with density of states (48 atoms, 48 k-points, 360-point k-mesh for the density of states, spin-polarised): 12 min on 16 vCPUs (Intel Xeon)."]}}